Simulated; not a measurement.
{"formula": "Tb12Os5C15", "space_group": "P-62m", "property": "orbital make-up of the electronic states", "method": {"name": "r²SCAN, with Löwdin's projections of the states", "program": "our DFT code", "known_error": "In our tests on 61 crystals, our DFT code and VASP agreed within 0.05 eV on a centre and 1 point on a share nine times in ten, but another choice of orbitals often changes a share by 10 to 60% of itself, and typically moves a centre by 0.1 eV, or by 0.3 for an early metal's d and 0.7 for a metal's p."}, "notes": ["Our DFT code projects the states on free atoms' orbitals, made orthogonal by Löwdin's method, and our own script averages over energy, so counts and shares are approximate.", "A shell's centre is the mean energy of the middle 80% of its filled states, over all its element's atoms, and its marks are the means around their 10% and 90% points. Its count includes its share of the bonds, so a formally empty shell has one too.", "Energies are from the Fermi level, and states are counted down to −12 eV, or −17 for Tb 5d and C 2p. A shell may have gaps between its marks, so its centre is a mean and needn't be a level. Weight in a distant band can pull a mark far out, and the centre too.", "Densities of states are of both spins, and are converged to about 5%, except beside narrow peaks and in dips. Those at the Fermi level are averaged over about 0.1 eV, so beside a steep edge they take in its tail.", "The rest of the states lies in shells that aren't named, such as most elements' outer s, or in no orbital, as between the atoms. Most metals' empty p shells aren't projected on, so their neighbours' counts and shares take in part of that weight.", "The d shell of Tb is wide enough to take in part of the neighbours' states, so its weight in the filled states and at the Fermi level can be too high.", "These states are calculated without spin–orbit coupling, which would split Os 5d.", "The remaining notes are on the crystal's structure and ground state.", "Tb is calculated as trivalent, with its 4f electrons held in the core, so their moment and levels are left out. Its PAW file is pslibrary's, regenerated with an added f projector that was set by agreement with VASP.", "The ground state's values with spin–orbit coupling are our DFT code's without it, plus the changes that VASP finds in r²SCAN, since our DFT code can't add it with our PAW files that hold 4f electrons in the core."], "caution": "The crystal's structure or ground state is in some doubt; see the notes after the results.", "structure": {"cell": {"a": 10.713, "c": 5.101}, "sites": [["Tb", "3f", 0.2064, 0, 0], ["Tb", "3f", 0.5656, 0, 0], ["Tb", "6k", 0.1839, 0.4559, 0.5], ["Os", "2c", "1/3", "2/3", 0], ["Os", "3g", 0.8392, 0, 0.5], ["C", "3g", 0.2068, 0, 0.5], ["C", "3g", 0.5408, 0, 0.5], ["C", "3g", 0.6651, 0, 0.5], ["C", "6j", 0.1855, 0.4697, 0]], "relaxed_in": "r²SCAN", "starting_structure": "a calculated one from the Materials Project"}, "values": {"filled_shells": {"Tb 5d": {"electrons_per_atom": 2.0, "centre_eV": -3.28, "lower_mark_eV": null, "upper_mark_eV": -0.5}, "Os 5d": {"electrons_per_atom": 6.6, "centre_eV": -3.76, "lower_mark_eV": -7.5, "upper_mark_eV": -1.2}, "C 2p": {"electrons_per_atom": 3.2, "centre_eV": -4.03, "lower_mark_eV": -7.2, "upper_mark_eV": -1.6}}, "states_at_the_fermi_level_per_eV_per_atom": 0.52, "mean_states_per_eV_per_atom_in_ranges_from_the_fermi_level": {"−1.5 to 0 eV": 0.28, "−0.3 to 0 eV": 0.47, "0 to 0.3 eV": 0.41, "0 to 1.5 eV": 0.35}, "shares_at_the_fermi_level_percent": {"Tb 5d": 45, "Os 5d": 27, "C 2p": 17, "the rest": 10}, "states_at_the_fermi_level_per_eV_per_atom_of_its_element": {"Tb 5d": 0.63, "Os 5d": 0.92, "C 2p": 0.2}}, "ground_state": {"method": "r²SCAN", "program": "our DFT code", "energy_above_hull_meV_per_atom": 0, "magnetic_order_without_4f_moments": "ferromagnetic", "kind_of_order_is_decided_in_this_method": false}, "notes_on_the_results": {"notes": ["Part of Tb 5d lies far down, among the s bands, which pull its lower mark down to −9.2 eV, so that isn't given as a value.", "Within 1.5 eV of the Fermi level the density of states, per eV and atom and averaged over about 0.1 eV, is highest (0.52) at the Fermi level. It stays above half of that from −0.47 to +0.28 eV. Within 1.5 eV of the Fermi level it is lowest (0.048) at −0.80 eV.", "The remaining notes are on the crystal's structure and ground state.", "The magnetic order is undecided, since a rougher run with opposed spins, which are slight within the atomic spheres, ended near or below parallel spins and wasn't followed up. DFT often gives a metal weak moments, outside its 4f shells, that the real one lacks, so this one's may not be real. In the real crystal, ordered 4f spins can induce such weak moments, and set their order."]}, "run_times": {"this_property": ["Our DFT code, r²SCAN single point with density of states, 2 runs (32 atoms, 637-point k-mesh for the density of states, spin-polarised): 4.5 min (112 k-points) and 7.1 min (396 k-points) on 16 vCPUs (AMD EPYC)."]}}